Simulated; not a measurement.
{"formula": "ScAg2Zn6", "space_group": "Immm", "property": "orbital make-up of the electronic states", "method": {"name": "r²SCAN, with Löwdin's projections of the states", "program": "our DFT code", "known_error": "In our tests on 61 crystals, our DFT code and VASP agreed within 0.05 eV on a centre and 1 point on a share nine times in ten, but another choice of orbitals often changes a share by 10 to 60% of itself, and typically moves a centre by 0.1 eV, or by 0.3 for an early metal's d and 0.7 for a metal's p."}, "notes": ["Our DFT code projects the states on free atoms' orbitals, made orthogonal by Löwdin's method, and our own script averages over energy, so counts and shares are approximate.", "A shell's centre is the mean energy of the middle 80% of its filled states, over all its element's atoms, and its marks are the means around their 10% and 90% points. Its count includes its share of the bonds, so a formally empty shell has one too.", "In our tests against measurement (in arXiv:1505.05245 and arXiv:2007.11150), r²SCAN put the d states of Zn and Cd 1.6 to 3.2 eV too high.", "Energies are from the Fermi level, and states are counted down to −12 eV, or −17 for Sc 3d and Zn 3d. A shell may have gaps between its marks, so its centre is a mean and needn't be a level. Weight in a distant band can pull a mark far out, and the centre too.", "Densities of states are of both spins, and are converged to about 5%, except beside narrow peaks and in dips. Those at the Fermi level are averaged over about 0.1 eV, so beside a steep edge they take in its tail.", "The d shell of Sc is wide enough to take in part of the neighbours' states, so its weight in the filled states and at the Fermi level can be too high."], "caution": "Some of these results are doubtful; see the notes after them.", "structure": {"cell": {"a": 3.018, "b": 7.395, "c": 13.044}, "sites": [["Sc", "2a", 0, 0, 0], ["Ag", "4j", 0.5, 0, 0.3544], ["Zn", "4h", 0, 0.1723, 0.5], ["Zn", "8l", 0, 0.3224, 0.3259]], "relaxed_in": "r²SCAN", "starting_structure": "a calculated one from the Alexandria database"}, "values": {"filled_shells": {"Sc 3d": {"electrons_per_atom": 2.2, "centre_eV": -1.75, "lower_mark_eV": -5.4, "upper_mark_eV": -0.2}, "Ag 4d": {"electrons_per_atom": 9.9, "centre_eV": -5.2, "lower_mark_eV": -6.6, "upper_mark_eV": -4.2}, "Zn 3d": {"electrons_per_atom": 10.0, "centre_eV": -7.52, "lower_mark_eV": -8.0, "upper_mark_eV": -6.9}}, "states_at_the_fermi_level_per_eV_per_atom": 0.36, "mean_states_per_eV_per_atom_in_ranges_from_the_fermi_level": {"−1.5 to 0 eV": 0.38, "−0.3 to 0 eV": 0.39, "0 to 0.3 eV": 0.33, "0 to 1.5 eV": 0.35}, "shares_at_the_fermi_level_percent": {"Sc 3d": 27, "Ag 4d": 3, "Zn 3d": 1, "the rest": 70}, "states_at_the_fermi_level_per_eV_per_atom_of_its_element": {"Sc 3d": 0.87, "Ag 4d": 0.041, "Zn 3d": 0.006}}, "ground_state": {"method": "r²SCAN", "program": "our DFT code", "energy_above_hull_meV_per_atom": 86, "magnetic_order": "none"}, "notes_on_the_results": {"notes": ["Within 1.5 eV of the Fermi level the density of states, per eV and atom and averaged over about 0.1 eV, is highest (0.42) at −1.20 eV. Within 1.5 eV of the Fermi level it is lowest (0.29) at +1.25 eV.", "The rest of the states lies in shells that aren't named, such as most elements' outer s, or in no orbital, as between the atoms. At the Fermi level it is so large that the named shells are a poor description. Most metals' empty p shells aren't projected on, so their neighbours' counts and shares take in part of that weight."]}, "run_times": {"this_property": ["Our DFT code, r²SCAN single point with density of states (9 atoms, 12×12×12 k-mesh, 22×22×22 k-mesh for the density of states): 66 s on 16 vCPUs (AMD EPYC)."]}}